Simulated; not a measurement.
{"formula": "Y2SCl4", "space_group": "C2/c", "property": "Bader charges", "method": {"name": "r²SCAN, with Bader's analysis of the density", "program": "our DFT code", "known_error": "In our tests on over 100 crystals, our DFT code's and VASP's mean charges of an element differed by 0.01 e in the median, and by about 0.3 e at most, in perchlorates, where our DFT code's match a calculation with all the electrons."}, "notes": ["A Bader charge is not an oxidation state: in a salt it's usually smaller, and in an alloy it also counts how the atoms share the space.", "Our own script averages the atoms' charges, and gives any maximum of the density on a bond between two like atoms of a non-metal or metalloid to those atoms.", "The remaining notes are on the crystal's structure and ground state.", "The gap of a halide in r²SCAN is typically 25 to 35% too narrow, by our tests."], "structure": {"cell": {"a": 15.289, "b": 6.304, "c": 6.85, "beta": 98.04}, "sites": [["Y", "8f", 0.1081, 0.2035, 0.0775], ["S", "4e", 0, 0.9375, 0.25], ["Cl", "8f", 0.0916, 0.4043, 0.4192], ["Cl", "8f", 0.2177, 0.0813, 0.8186]], "relaxed_in": "r²SCAN", "starting_structure": "a calculated one from the Open Quantum Materials Database"}, "values": {"mean_charges_e": {"Y": 2.16, "S": -1.29, "Cl": -0.76}, "mean_basin_volumes_Å3": {"Y": 14.2, "S": 26.6, "Cl": 27.1}}, "ground_state": {"method": "r²SCAN", "program": "our DFT code", "energy_above_hull_meV_per_atom": 11, "magnetic_order": "none"}, "run_times": {"this_property": ["Our DFT code, r²SCAN single point with Bader charges (14 atoms, 120 k-points): 33 s on 4 vCPUs (Intel Xeon)."]}}